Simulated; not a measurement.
{"formula": "Hf3Au4Al2", "space_group": "C2/m", "property": "relaxed structure and formation energy", "method": {"name": "r²SCAN", "program": "our DFT code", "known_error": "On alloys and other crystals with few anions or none in our tests, it missed measured formation enthalpies by 0.05 eV per atom and volumes by 1.5% on average. Its competing phases and elements may have used any of our builds. Put on one zero, their energies agreed within 0.13 meV per atom in nine of ten, but about one magnetic run in fifty ended in another state."}, "notes": ["A learned potential took the relaxation's first steps, and DFT finished it. No distortion of lower symmetry was looked for, except any that an order of spins or orbitals brings, so the crystal may be unstable against one.", "The values with spin–orbit coupling rest on a further run, with no atom moved. All the others leave it out. In our tests on six compounds, our DFT code and VASP differed by 0.01 eV per atom on average in the coupling's effect on the formation energy.", "The hull is built from a list of measured and predicted phases of these elements, in the same method. Most of those were relaxed by a learned potential and then loosely by DFT, which in a few left the potential's cell as it was.", "In our tests the cohesive energies of 22 transition metals missed by 0.4 eV per atom on average, and a compound carries its elements' errors in proportion.", "The states at the Fermi level are averaged over about 0.1 eV.", "A label such as Hf1 counts that element's sites, in the structure's order.", "The formation energy is relative to hcp Hf, fcc Au and fcc Al.", "Our list of phases has no other structure of this formula, so none was compared."], "values": {"formation_energy_eV_per_atom": -0.563, "energy_above_hull_meV_per_atom": 53, "cohesive_energy_eV_per_atom": 5.0, "band_gap_eV": 0.0, "states_at_fermi_level_per_eV_per_atom": 0.53, "unenhanced_sommerfeld_coefficient_mJ_per_K2_per_mol_of_atoms": 1.25, "density_g_per_cm3": 14.17, "volume_Å3_per_atom": 17.93, "magnetic_order": "none", "formation_energy_with_spin_orbit_eV_per_atom": -0.6, "band_gap_with_spin_orbit_eV": 0.0, "states_at_fermi_level_with_spin_orbit_per_eV_per_atom": 0.53, "dimensions_of_bonding": 3, "is_polar": false, "nearest_neighbours_Å": {"Au–Al": 2.55, "Hf–Au": 2.94, "Hf–Al": 2.97}, "neighbours": {"Hf1": "8 Au (4 at 2.94, 2 at 3.00 and 2 at 3.20 Å), 2 Hf at 2.99 Å and 4 Al at 3.05 Å", "Hf2": "4 Al (1 at 2.97, 1 at 3.03 and 2 at 3.07 Å), 2 Hf at 2.98 and 2.99 Å and 8 Au at 2.99 to 3.08 Å", "Au1": "3 Al (2 at 2.59 and 1 at 2.84 Å), 2 Au at 2.78 and 3.20 Å and 6 Hf at 3.00 to 3.08 Å", "Au2": "2 Al at 2.55 and 2.92 Å, 3 Au (2 at 2.77 and 1 at 3.20 Å) and 6 Hf (2 at 2.94, 3 at 2.99 and 1 at 3.20 Å)", "Al": "5 Au at 2.55 to 2.92 Å and 6 Hf at 2.97 to 3.07 Å"}, "shortest_distances_of_other_pairs_Å": {"Al–Al": 3.88}, "lowest_mixture_of_other_formulas": [{"formula": "HfAuAl", "space_group": "P-62m", "share_of_atoms": 0.667, "formation_energy_eV_per_atom": -0.626, "structure_is_from": "our own calculations"}, {"formula": "HfAu2", "space_group": "I4/mmm", "share_of_atoms": 0.333, "formation_energy_eV_per_atom": -0.596, "structure_is_from": "the Materials Project"}], "energy_above_that_mixture_meV_per_atom": 53}, "structure": {"cell": {"a": 9.979, "b": 4.562, "c": 8.408, "beta": 122.51}, "sites": [["Hf", "2a", 0, 0, 0], ["Hf", "4i", 0.3371, 0, 0.3266], ["Au", "4i", 0.0698, 0, 0.3945], ["Au", "4i", 0.2944, 0, 0.9464], ["Al", "4i", 0.3853, 0, 0.7147]], "relaxed_in": "r²SCAN", "before_relaxation": {"source": "a calculated one from the Alexandria database", "space_group": "C2/m", "cell": {"a": 10.041, "b": 4.605, "c": 8.467, "beta": 122.95}, "sites": [["Hf", "2a", 0, 0, 0], ["Hf", "4i", 0.3369, 0, 0.3267], ["Au", "4i", 0.069, 0, 0.3936], ["Au", "4i", 0.2935, 0, 0.9455], ["Al", "4i", 0.3863, 0, 0.7153]]}}, "notes_on_the_results": {"notes": ["No lower state came from starting with parallel or opposed spins."]}, "run_times": {"relaxation_and_ground_state": ["The learned potential PET-MAD, first guess at the structure, which DFT may not use (9 atoms): 16 s on 4 vCPUs (AMD EPYC).", "Our DFT code, r²SCAN single point, 4 runs (9 atoms): from 9 s (240 k-points, light settings) to 20 s (60 k-points, spin-polarised) on 4 vCPUs (AMD EPYC), summing to 51 s.", "Our DFT code, r²SCAN single point, 9 runs: from 9 s (9 atoms, 240 k-points, spin-polarised, light settings) to 25 s (18 atoms, 120 k-points, spin-polarised, light settings) on 16 vCPUs (AMD EPYC), summing to 2.6 min.", "Our DFT code, r²SCAN relaxation (9 atoms, 240 k-points, 5 steps): 15 s on 16 vCPUs (AMD EPYC).", "Our DFT code, r²SCAN single point with band energies (9 atoms, 288 k-points, bands at 404 k-points): 16 s on 16 vCPUs (AMD EPYC).", "Our DFT code, r²SCAN single point with density of states (9 atoms, 162 k-points, 1,296-point k-mesh for the density of states): 11 s on 16 vCPUs (AMD EPYC).", "Our DFT code, r²SCAN+SOC single point with density of states (9 atoms, 162 k-points, 1,296-point k-mesh for the density of states): 41 s on 16 vCPUs (AMD EPYC).", "Together these used 68 vCPU-minutes."]}}